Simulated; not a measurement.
{"formula": "Rb3Pb2US6", "space_group": "C2/m", "property": "refractive index and optical absorption", "method": {"name": "r²SCAN+rVV10 by independent particles, moved to HSE06's gap, without excitons, local fields, phonons or spin–orbit coupling", "program": "dft", "known_error": "We have no test on magnets, and in our tests on 54 other crystals with direct gaps over 1.2 eV, it missed the refractive index measured below the gap by 3% on average."}, "notes": ["In a magnet one shift for all transitions is crude, and those within an ion's own shell, which colour many such crystals, are missing. With Pb and uranium, spin–orbit coupling could lower the edge by anything from almost nothing to about 1.2 eV, and no value from this spectrum is corrected for that. If p, d or f levels of Pb and uranium form a band edge, spin–orbit coupling mixes them, which can brighten a weak or forbidden transition, though not one that parity forbids, and can shrink the spread between polarisations. r²SCAN+rVV10 misplaces the f levels of uranium, so the transitions from or to them are unreliable.", "Spin–orbit coupling, which is left out, splits a partly filled f shell, and may change the gap and this spectrum markedly.", "The onsets share the error of HSE06's gap. We have no test on such magnets, and in our tests on four magnetic dioxides of actinides HSE06 missed the measured gap by 0.3 eV on average.", "Coordinates of k are in the reciprocal axes of the conventional cell.", "The remaining notes are on the crystal's structure and ground state.", "A partly filled 5f shell has several states in r²SCAN, and a calculation can end in one that is up to 0.1 eV per atom above the lowest, with another gap and another ranking of the magnetic orders.", "The ground state's moments on uranium are the spins alone, without the orbital moments that spin–orbit coupling brings. The real moments on uranium, and their order, may be quite different, or they may vanish.", "r²SCAN puts the filled 5f levels of uranium too high and the empty ones too low, so the real gap may be much wider than r²SCAN's.", "With spin–orbit coupling a gap in r²SCAN+rVV10 is usually too narrow, so it needn't be nearer the real one than the gap without.", "r²SCAN+rVV10 can choose the wrong magnetic order, or give one to a crystal that really has none."], "caution": "The crystal's structure or ground state is in some doubt; see the notes after the results.", "structure": {"cell": {"a": 7.331, "b": 12.644, "c": 7.854, "beta": 107.94}, "sites": [["Rb", "2a", 0, 0, 0], ["Rb", "4g", 0, 0.3224, 0], ["Pb", "4h", 0, 0.1653, 0.5], ["U", "2d", 0, 0.5, 0.5], ["S", "4i", 0.269, 0, 0.702], ["S", "8j", 0.2158, 0.3496, 0.6975]], "relaxed_in": "r²SCAN+rVV10", "starting_structure": "a calculated one from the Alexandria database"}, "values": {"refractive_index_at_long_wavelengths": 2.39, "electronic_permittivity": 5.7, "refractive_index_at_589_nm": 2.57, "refractive_index_at_589_nm_by_polarisation": {"perpendicular to the ab plane": 2.35, "along b": 2.66, "along a": 2.67}, "birefringence_at_long_wavelengths": 0.225, "birefringence_at_589_nm": 0.318, "abbe_number": null, "onset_of_direct_absorption_at_1_per_μm_eV": 2.68, "onset_above_band_gap_eV": 0.44, "onset_of_direct_absorption_at_10_per_μm_eV": 3.11, "direct_absorption_at_589_nm_per_μm": 0, "efficiency_of_an_ideal_solar_cell_0.5_μm_thick_by_direct_absorption_percent": 8.3}, "ground_state": {"method": "r²SCAN+rVV10", "program": "dft", "energy_above_hull_meV_per_atom": 0, "magnetic_order": "ferromagnetic", "kind_of_order_is_decided_in_this_method": false}, "notes_on_the_results": {"notes": ["Every transition is moved up by 0.77 eV, which makes the least direct gap 2.24 eV, as in HSE06. That is also its band gap.", "The transition across r²SCAN+rVV10's least direct gap, at the zone-boundary point k = (0, 0, 0.5), is forbidden or nearly so: its Kane energy 2|p|²/m is under 0.01 eV. The first transition at that point whose mean Kane energy is 1 eV or more lies 2.03 eV higher.", "Direct absorption that is under 1 per μm, but can still matter in a thick piece, begins at the least direct gap of 2.24 eV.", "Some polarisation reaches 1 per μm at 2.66 eV, and at 3.01 eV all of them do, a spread of 0.34 eV. The first polarisation lies along b and the last perpendicular to the ab plane, 90° apart.", "Up to 9 eV, the mean ε₂, smoothed by 0.1 eV, has peaks of 3.8 at 3.6 eV and 12 at 5.1 eV.", "The mean index rises by 0.1917 from 656 to 486 nm, for an Abbe number of 8.2, which doesn't count, since the crystal absorbs at or near those wavelengths.", "Sunlight (AM1.5G) offers 9.9 mA/cm² above the band gap of 2.24 eV, of which a film 500 nm thick on a mirror, with no reflection at its front, absorbs 4.7. With only the radiative loss of a perfect absorber with that gap, a film's efficiency would be 8.3%.", "The remaining notes are on the crystal's structure and ground state.", "The magnetic order is undecided, since the lowest states are too close to rank with confidence. The spins lie 7.3 Å or more apart and hardly couple, so they would be paramagnetic at all but the lowest temperatures.", "The gap depends on the order: in r²SCAN+rVV10 and on the same k-points, another state, with opposed spins and no net moment, has a gap that is 0.08 eV wider."]}, "run_times": {"this_property": ["HSE06 single point with band energies, 2 runs (12 atoms, 3×3×3 k-mesh, bands at 8 k-points, spin-polarised): 4.6 to 5.1 min each on 16 vCPUs (Intel Xeon).", "PBEsol+U single point, 2 runs (12 atoms, 8 k-points, spin-polarised): 30 s to 1.8 min each on 4 vCPUs (Intel Xeon).", "PBEsol+U search for the lowest filling of the orbitals (12 atoms, 8 k-points, spin-polarised, light settings): 3.9 min on 4 vCPUs (Intel Xeon).", "r²SCAN+rVV10 single point with independent-particle optics, 2 runs (12 atoms, 180 k-points, spin-polarised): 58 s (1 k-point for the optics, 32 empty bands) and 7.9 min (74 empty bands, k·p interpolation between the k-points) on 16 vCPUs (AMD EPYC).", "Together these used 5.4 vCPU-hours."]}}